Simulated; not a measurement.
{"formula": "HfVO4", "space_group": "C2/m", "property": "refractive index and optical absorption", "method": {"name": "r²SCAN+U by independent particles, moved to HSE06's gap, without excitons, local fields, phonons or spin–orbit coupling", "program": "dft", "known_error": "We have no test on magnets, and in our tests on 54 other crystals with direct gaps over 1.2 eV, it missed the refractive index measured below the gap by 3% on average."}, "notes": ["The onsets share the error of HSE06's gap. In our tests on seven magnetic oxides of Ti or V, HSE06's gap was 0.9 to 2.2 eV wider than the measured one.", "Coordinates of k are in the reciprocal axes of the conventional cell.", "The remaining notes are on the crystal's structure and ground state.", "r²SCAN+U can choose the wrong magnetic order, or give one to a crystal that really has none.", "A U can give moments to a compound with one d electron that really has none, as it does the metal SrVO₃, and VO₂, whose ions really pair."], "caution": "Some of these results are doubtful; see the notes after them.", "values": {"refractive_index_at_long_wavelengths": 2.05, "electronic_permittivity": 4.18, "refractive_index_at_589_nm": 2.1, "refractive_index_at_589_nm_by_polarisation": {"at 9° from a": 2.02, "along b": 2.08, "nearly perpendicular to the ab plane": 2.2}, "birefringence_at_long_wavelengths": 0.164, "birefringence_at_589_nm": 0.181, "abbe_number": 22, "onset_of_direct_absorption_at_1_per_μm_eV": 3.12, "onset_above_band_gap_eV": 0.09, "onset_of_direct_absorption_at_10_per_μm_eV": 5.24, "direct_absorption_at_589_nm_per_μm": 0, "efficiency_of_an_ideal_solar_cell_0.5_μm_thick_by_direct_absorption_percent": 3.2}, "structure": {"cell": {"a": 12.718, "b": 3.86, "c": 6.651, "beta": 107.38}, "sites": [["Hf", "4i", 0.1049, 0, 0.2097], ["V", "4i", 0.1952, 0, 0.7932], ["O", "4i", 0.0605, 0, 0.8788], ["O", "4i", 0.1287, 0, 0.5346], ["O", "4i", 0.265, 0, 0.1407], ["O", "4i", 0.3465, 0, 0.7681]], "relaxed_in": "r²SCAN+U (U = 1 eV on V)", "starting_structure": "a calculated one from the Alexandria database"}, "ground_state": {"method": "r²SCAN+U", "program": "dft", "energy_above_hull_meV_per_atom": 45, "magnetic_order": "ferromagnetic", "kind_of_order_is_decided_in_this_method": false}, "notes_on_the_results": {"notes": ["Every transition is moved up by 1.61 eV, which makes the least direct gap 3.09 eV, as in HSE06. The band gap in HSE06 is 3.04 eV, and without phonons nothing is absorbed between the two.", "The transition across r²SCAN+U's least direct gap, at a point near k = (0.02, 0.48, 0.05), is forbidden or nearly so: its Kane energy 2|p|²/m is under 0.01 eV. The first transition at that point whose mean Kane energy is 1 eV or more lies 2.67 eV higher.", "Some polarisation reaches 1 per μm at 3.11 eV, and at 3.22 eV all of them do, a spread of 0.10 eV.", "Up to 10 eV, the mean ε₂, smoothed, has 5 peaks, of which the lowest in energy and the most prominent are 0.71 at 3.5 eV, 4.3 at 6.3 eV, 5.3 at 7.8 eV and 4.8 at 9.2 eV.", "Sunlight (AM1.5G) offers 1.7 mA/cm² above the band gap of 3.04 eV, of which a film 500 nm thick on a mirror, with no reflection at its front, absorbs 1.3. With only the radiative loss of a perfect absorber with that gap, a film's efficiency would be 3.2%. That is as uncertain as the absorption near the edge.", "The shift exceeds the gap that it corrects, so the strength of the absorption near the edge is uncertain. Where that absorption is strong, the index is uncertain too, even at long wavelengths. In a magnet one shift for all transitions is crude, and those within an ion's own shell, which colour many such crystals, are missing.", "The remaining notes are on the crystal's structure and ground state.", "The magnetic order is undecided, since the lowest states are too close to rank with confidence.", "The gap depends on the order: in r²SCAN+U and on the same k-points, another state, with opposed spins and no net moment, has a gap that is 0.09 eV wider."]}, "run_times": {"this_property": ["HSE06 single point with band energies (12 atoms, 72 k-points, bands at 3 k-points, spin-polarised): 4.6 min on 16 vCPUs (Intel Xeon).", "r²SCAN+U single point with independent-particle optics, 2 runs (12 atoms, 240 k-points, spin-polarised): 23 s (1 k-point for the optics, 36 empty bands) and 7.8 min (55 empty bands) on 16 vCPUs (AMD EPYC).", "Together these used 3.4 vCPU-hours."]}}